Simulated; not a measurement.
{"formula": "RbLiMoO4", "space_group": "Cc", "property": "doping limits", "method": {"name": "r²SCAN supercells of the charged native defects, at one k-point, corrected for their size, and set against HSE06's band edges", "program": "VASP 6.6.1, with our DFT code for the band edges and the permittivity, and pydefect 0.10.1 for the correction", "known_error": "Where two crystals' limits differed by 0.75 eV or more, the one with the lower value had reached the higher measured carrier density in 26 of 26 p-type pairs, mostly against three oxides, and 36 of 47 n-type ones, and in wide gaps the limits can be too hopeful by 0.7 eV or more."}, "notes": ["The limits are from vacancies of Rb, Li, Mo and O; the vacancy of a whole MoO₄ ion; interstitial Rb, Li, Mo and O; the antisites O on Rb, O on Li, O on Mo, Rb on O, Li on O, Mo on O, Mo on Rb, Mo on Li and Li on Mo. Of the sites of O, only three were calculated. Net charges are in brackets, with any spin. With its electrons paired, each is taken at its usual charges, or, if it has none, at growing charges of both signs, up to one that is too great for it, and beyond 4 only as far as its ions' full charges lead. Unpaired electrons are tried where one of those states has a level for them. A listed state needn't be the defect's stable one anywhere in the gap, and at a high charge may include carriers that the host traps beside it. No molecular ion was calculated as an interstitial. The supercell has 56 atoms, and its images lie 11.2 Å apart. There, at one mean-value k-point, away from Γ, VASP relaxed 125 defect structures with PBEsol, and then, with r²SCAN, each defect's best at each charge that it held. A relaxation stops, often at its first step in the second functional, once it is predicted to gain under 4 meV more in the first or 8 meV in the second, and that gain is counted. One that runs out of steps may have up to 50 meV left. The size correction (after Kumagai and Oba) uses a static permittivity of 4.9 to 5.7 by axis.", "A limit is the Fermi level at which the first of these native defects costs nothing, and says nothing of whether a dopant dissolves or is shallow.", "Aligned by the mean electrostatic potential, HSE06's valence-band top lies 0.71 eV below r²SCAN's, and its conduction-band bottom 0.38 eV above r²SCAN's, whose gap is 5.04 eV with the supercell's settings. HSE06 can make a gap this wide too narrow, and both limits too hopeful. In our tests the limits were up to 0.7 eV too hopeful in main-group oxides and nitrides, and the gaps fell shortest in salts, while those of titanates and a tantalate were about right. The chemical potentials are bounded by the crystal's competing phases, calculated in our DFT code with r²SCAN at 0 K, and by O₂ at 1000 K and 1 bar, with free energies from CODATA and the NIST-JANAF tables. Any lower form of its own formula is ignored.", "The remaining notes are on the crystal's structure and ground state.", "In a wide-gap oxide of Ti, V, Nb, Ta, Mo or W, the gap in r²SCAN is typically 0 to 15% below the measured edge of absorption, by our tests."], "caution": "Some of these results are doubtful; see the notes after them.", "values": {"host_band_gap_eV": 6.14, "p_type_limit_above_valence_band_eV": null, "n_type_limit_below_conduction_band_eV": 0.55, "growth_for_these_limits": "the best for each doping", "are_only_lower_bounds": true}, "structure": {"cell": {"a": 9.717, "b": 5.668, "c": 10.034, "beta": 111.07}, "sites": [["Rb", "4a", 0, 0.2187, 0], ["Li", "4a", 0.1194, 0.2407, 0.3708], ["Mo", "4a", 0.2444, 0.2499, 0.7468], ["O", "4a", 0.1152, 0.0594, 0.7783], ["O", "4a", 0.2022, 0.4546, 0.2739], ["O", "4a", 0.236, 0.2118, 0.5693], ["O", "4a", 0.4243, 0.1851, 0.8661]], "relaxed_in": "r²SCAN", "starting_structure": "a calculated one from the Materials Project"}, "ground_state": {"method": "r²SCAN", "program": "our DFT code", "energy_above_hull_meV_per_atom": 0, "magnetic_order": "none"}, "notes_on_the_results": {"notes": ["p-type limit: not settled, since the whole cell rearranged around one form of interstitial Li (+), which might pin first. The structures that did settle put it at 1.82 eV or more, counted from the valence-band top into the gap. With the Fermi level at that value, interstitial Rb (+) costs nothing. This is with chemical potentials, counted from the elements at 0 K, of −3.24 eV for Rb, −3.31 eV for Li, −5.23 eV for Mo and −1.10 eV for O, in equilibrium with O₂ gas at 1000 K and 1 bar, solid Li₂MoO₄ from the Materials Project, solid Rb₄Mo₅O₁₇ (structure by analogy) and solid Rb₂Mo₃O₁₀ from the Materials Project. The limit depends on how stable solid Rb₄Mo₅O₁₇ really is, for which only a predicted structure was used.", "In that growth, with the Fermi level at the valence-band top, the formation energies, in the order in which the donors would pin it, are −1.82 eV for interstitial Rb (+), −1.59 eV for interstitial Li (+), −2.47 eV for the MoO₄ vacancy (2+), −2.29 eV for the O vacancy (2+), −1.28 eV for Mo on Li (4+, spin 1/2), −0.13 eV for Rb on O (2+, spin 1/2), −0.12 eV for Li on O (2+, spin 1/2), 0.26 eV for Mo on Li (5+), 0.99 eV for the O vacancy (+, spin 1/2), 3.78 eV for Mo on O (3+, spin 1/2), 3.81 eV for O on Li (3+), 3.12 eV for O on Li (2+, spin 1/2), 2.06 eV for Li on O (+), 2.16 eV for Rb on O (+), 5.76 eV for Mo on O (2+), 3.07 eV for O on Li (+), 4.01 eV for O on Rb (+), 9.00 eV for Mo on O (+, spin 1/2) and 10.14 eV for O on Mo (+, spin 1/2). Where a defect costs more at a greater charge, by these energies it never takes that charge with the Fermi level in the gap. For a lower form of the O vacancy (2+), interstitial Mo (6+), Rb on O (3+), Li on O (3+), a lower form of Mo on O (2+), Mo on O (4+), Mo on O (6+), Mo on O (8+) and Mo on Rb (5+) there is only a rough estimate from PBEsol, by which each would pin the Fermi level later. Interstitial Rb (+) has 8 O at 2.81 to 3.33 Å.", "n-type limit: 0.55 eV, counted from the conduction-band bottom into the gap. With the Fermi level there, the Li vacancy (−) costs nothing. This is in the growth that favours n-type doping most, with chemical potentials, counted from the elements at 0 K, of −1.41 eV for Rb, −1.67 eV for Li, −0.80 eV for Mo and −3.08 eV for O, in equilibrium with solid Rb₂MoO₄ from the Materials Project, solid Li₄MoO₅ and solid Li₅Mo₃O₈ from our own calculations. The limit depends on how stable solid Li₅Mo₃O₈ really is, for which only a predicted structure was used.", "In that growth, with the Fermi level at the conduction-band bottom, the formation energies, in the order in which the acceptors would pin it, are −0.55 eV for the Li vacancy (−), −0.49 eV for the Rb vacancy (−), 0.39 eV for interstitial O (2−), 5.20 eV for Li on O (3−), 1.77 eV for interstitial O (−, spin 1/2), 3.09 eV for Li on O (−, spin 1), 10.64 eV for O on Mo (3−, spin 1/2), 3.59 eV for O on Li (−), 3.62 eV for Rb on O (−, spin 1), 3.70 eV for O on Rb (−), 13.63 eV for O on Mo (2−) and 13.50 eV for O on Mo (−, spin 1/2). Where a defect costs more at a greater charge, by these energies it never takes that charge with the Fermi level in the gap. For the Mo vacancy (6−), O on Rb (3−), O on Li (3−), a lower form of O on Mo (2−), O on Mo (4−), O on Mo (6−), Li on O (2−), Li on Mo (5−) and Mo on O (2−) there is only a rough estimate from PBEsol, by which each would pin the Fermi level later. Around the Li vacancy (−), its 4 nearest O (at first 1.90 to 1.93 Å away) move about 0.25 Å outwards.", "O on Rb (3+) and O on Mo (2+) are left out, since each doesn't hold that charge here, and takes electrons from the valence band or from distant atoms. Interstitial O (3−), O on Rb (2−), O on Li (2−), O on Mo (8−), Rb on O (3−), Rb on O (2−), Mo on O (4−) and Mo on O (3−) are left out, since each doesn't hold that charge here, and gives electrons to the conduction band or to distant atoms. Whether a defect holds a charge was tested only in PBEsol or r²SCAN, so a state that is left out might be held with the Fermi level between r²SCAN's band edge and HSE06's. One of the runs for each of Mo on O (3+, spin 1/2) and O on Rb (3−) gave no usable energy, so a cheaper form may have been missed. A hole or an electron in a wide orbital that is made of a band's own states is taken to move with that band's edge from r²SCAN to HSE06. The formation energies above include that change, which is 0.38 eV for Rb on O (−, spin 1) and 0.77 eV for Li on O (3−).", "A self-trapped electron in the perfect crystal, which isn't counted here, costs nothing with the Fermi level 1.07 eV below the conduction-band bottom, so by this method it pins the Fermi level there first."]}, "run_times": {"this_property": ["Our DFT code, r²SCAN single point (14 atoms, 32 k-points): 12 s on 4 vCPUs (Intel Xeon).", "Our DFT code, HSE06 single point with band energies (14 atoms, 24 k-points, bands at 2 k-points): 59 s on 16 vCPUs (Intel Xeon).", "Our DFT code, r²SCAN single point with band energies (14 atoms, 75 k-points, bands at 4 k-points): 20 s on 4 vCPUs (Intel Xeon).", "Our DFT code, r²SCAN DFPT Γ-point phonons, permittivity and Born charges with their ground state (14 atoms, 32 k-points, further k-points of its own for the field's response): 32 s on 16 vCPUs (AMD EPYC).", "pydefect, finite-size charge corrections, 158 runs: 1 to 4 s each on 4 vCPUs, summing to 5.6 min.", "Its runs, timed or not, include those on the perfect crystal, and any on an element, but not those behind its hull of competing phases."]}}